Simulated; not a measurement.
{"formula": "Hf5Sn3", "space_group": "P6_3/mcm", "property": "optical response and colour of a metal", "method": {"name": "r²SCAN", "program": "dft", "known_error": "In our tests on 21 metals, its reflectance near 633 nm missed the measured one by 4 percentage points in the median, but by 19 to 28 in copper, TiN and AuAl₂, and in an earlier test by 38 in VN."}, "notes": ["The spectrum is that of independent particles, without local fields or spin–orbit coupling. The free electrons' damping isn't calculated, but taken as 0.1 eV. The transitions between bands are smeared by 0.1 eV, and their lifetimes, which would smooth peaks and dips, are left out.", "A reflectance is a flat surface's at normal incidence, and the colour is that of its mirror reflection in daylight. They and ε are means over polarisations. The film is free-standing and has that mean ε, and the sunlight is AM1.5G. The sphere is far smaller than the wavelength, and a value for a range is a mean over photon energy.", "The lowest plasmon is taken as the first energy at which ε₁ rises through zero with an ε₂ under 2, or under 5 if that zero is sharp. The strongest peak of energy loss can lie far higher. Over 8 eV ε₁ often grazes zero, so the plasmon can be many eV wide, and another zero could have counted. Its energy hasn't been tested against measurement."], "values": {"unscreened_plasma_energy_of_free_electrons_eV": 2.66, "least_unscreened_plasma_energy_over_polarisations_eV": 2.22, "polarisation_of_plasmon_and_onset": "along c", "lowest_plasmon_eV": 16.47, "interband_onset_eV": null, "reflectance_percent": {"450 nm": 49, "550 nm": 54, "633 nm": 54, "650 nm": 52}, "permittivity_at_633_nm": {"ε1": 9.0, "ε2": 27}, "interband_ε2": {"0.5 eV": 46, "0.75 eV": 35, "1 eV": 22, "1.25 eV": 21, "1.5 eV": 21, "2 eV": 28, "3 eV": 13, "5 eV": 9.7}, "colour_CIELAB": {"L*": 78, "a*": -1, "b*": 5, "C*": 5}, "sunlight_absorbed_by_an_opaque_piece_percent": 48, "daylight_through_a_10_nm_film_percent": 21, "width_of_hyperbolic_range_eV": 0.0, "absorption_of_a_small_sphere_in_water_um2_per_um3": {"400 to 700 nm": 14, "700 to 1350 nm": 4.9}, "mean_interband_ε2_from_800_to_2500_nm": 28}, "structure": {"cell": {"a": 8.407, "c": 5.705}, "sites": [["Hf", "4d", "1/3", "2/3", 0], ["Hf", "6g", 0.2456, 0, 0.25], ["Sn", "6g", 0.6075, 0, 0.25]], "relaxed_in": "r²SCAN", "starting_structure": "a measured one from the Crystallography Open Database"}, "ground_state": {"method": "r²SCAN", "program": "dft", "energy_above_hull_meV_per_atom": 0, "magnetic_order": "none"}, "notes_on_the_results": {"notes": ["The free electrons' plasma energy is 2.66 eV (2.2 across c and 3.4 along c). The plasmon is given for light polarised along c, where the crystal conducts best. That polarisation's ε₁ first rises through zero at 1.07 eV, but with an ε₂ of 22 that is too damped to count as a plasmon. The lowest zero that is sharp, or has little loss, is the plasmon at 16.47 eV.", "Up to 8 eV, the mean ε₂ of the transitions between bands has local peaks of 28 at 2.0 eV and 13 at 6.0 eV. For light polarised along c, the ε₂ of the transitions between bands is already over 1 at 0.3 eV, the lowest energy that is looked at, so no onset is given. A clear window, in which it stays under 1 just above the plasmon, is looked for only where the plasmon lies under 5 eV.", "At 633 nm, depending on the polarisation, it reflects 50% across c and 60% along c, a contrast of 10 points.", "The absorption of a small sphere of it in water has no strong, clear peak between 0.5 and 5 eV, but rises to 37 μm² per μm³ by 5 eV. The sphere's plasmon needs ε₁ near −3.5 and a small ε₂.", "From 2.07 eV to 3.66 eV, ε₁ is negative for one polarisation and positive for another, and that is the widest of several such stretches. But to count as hyperbolic it has to be larger in size than ε₂ in both, and no such range is 0.05 eV wide. Within that stretch it comes nearest at 2.36 eV, where ε is 3.8 + 17i across c and −7.2 + 22i along c."]}, "run_times": {"this_property": ["r²SCAN single point with independent-particle optics (16 atoms, 200 k-points, 149 empty bands): 56 min on 4 vCPUs (AMD EPYC)."]}}